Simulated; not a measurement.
{"formula": "Au5AlSn", "space_group": "C2/c", "property": "relaxed structure and formation energy", "method": {"name": "r²SCAN", "program": "dft", "known_error": "On alloys and other crystals with few anions or none in our tests, it missed measured formation enthalpies by 0.05 eV per atom and volumes by 1.5% on average. Its competing phases and elements may have used any of our builds. Put on one zero, their energies agreed within 0.13 meV per atom in nine of ten, but about one magnetic run in fifty ended in another state."}, "notes": ["A learned potential took the relaxation's first steps, and DFT finished it. No distortion of lower symmetry was looked for, except any that an order of spins or orbitals brings, so the crystal may be unstable against one.", "The values with spin–orbit coupling rest on a further run, with no atom moved. All the others leave it out.", "The hull is built from a list of measured and predicted phases of these elements, in the same method. Most of those were relaxed by a learned potential and then loosely by DFT, which in a few left the potential's cell as it was.", "In our tests the cohesive energies of 22 transition metals missed by 0.4 eV per atom on average, and a compound carries its elements' errors in proportion.", "The states at the Fermi level are averaged over about 0.1 eV.", "A label such as Au1 counts that element's sites, in the structure's order.", "The formation energy is relative to fcc Au, fcc Al and grey Sn.", "Our list of phases has no other structure of this formula, so none was compared.", "r²SCAN puts grey tin, the reference for Sn, about 0.1 eV per atom too far below white tin, the metal (against the real difference in Mehl et al., arXiv:2010.07168). So a metal's formation energy can be about 0.1 eV too high for each Sn atom, as our fit to measured intermetallics also finds, with a wide scatter. That changes its energy above the hull only where elemental Sn is a competing phase."], "values": {"formation_energy_eV_per_atom": -0.098, "energy_above_hull_meV_per_atom": 91, "cohesive_energy_eV_per_atom": 3.52, "band_gap_eV": 0.0, "states_at_fermi_level_per_eV_per_atom": 0.31, "unenhanced_sommerfeld_coefficient_mJ_per_K2_per_mol_of_atoms": 0.74, "density_g_per_cm3": 13.64, "volume_Å3_per_atom": 19.66, "magnetic_order": "none", "formation_energy_with_spin_orbit_eV_per_atom": -0.099, "band_gap_with_spin_orbit_eV": 0.0, "states_at_fermi_level_with_spin_orbit_per_eV_per_atom": 0.32, "dimensions_of_bonding": 3, "is_polar": false, "nearest_neighbours_Å": {"Au–Al": 2.58, "Au–Sn": 2.72}, "neighbours": {"Au1": "2 Sn at 2.72 Å and 8 Au at 2.73 to 3.41 Å", "Au2": "2 Al at 2.58 and 2.60 Å, 7 Au at 2.78 to 3.47 Å and 1 Sn at 2.98 Å", "Au3": "1 Al at 2.66 Å, 1 Sn at 2.72 Å and 7 Au at 2.73 to 3.09 Å", "Al": "6 Au (2 at 2.58, 2 at 2.60 and 2 at 2.66 Å)", "Sn": "6 Au (4 at 2.72 and 2 at 2.98 Å) and 2 Sn at 3.41 Å"}, "shortest_distances_of_other_pairs_Å": {"Al–Sn": 3.48, "Al–Al": 3.61}, "lowest_mixture_of_other_formulas": [{"formula": "Au4Al", "space_group": "P2_13", "share_of_atoms": 0.714, "formation_energy_eV_per_atom": -0.212, "structure_is_from": "the Materials Project"}, {"formula": "AuSn", "space_group": "P6_3/mmc", "share_of_atoms": 0.286, "formation_energy_eV_per_atom": -0.13, "structure_is_from": "the Materials Project"}], "energy_above_that_mixture_meV_per_atom": 91}, "structure": {"cell": {"a": 6.676, "b": 12.338, "c": 6.821, "beta": 101.54}, "sites": [["Au", "4e", 0, 0.1715, 0.25], ["Au", "8f", 0.1163, 0.3703, 0.9432], ["Au", "8f", 0.1854, 0.1837, 0.669], ["Al", "4e", 0, 0.452, 0.25], ["Sn", "4a", 0, 0, 0]], "relaxed_in": "r²SCAN", "before_relaxation": {"source": "a calculated one from the Alexandria database", "space_group": "C2/c", "cell": {"a": 7.064, "b": 12.289, "c": 6.553, "beta": 95.89}, "sites": [["Au", "4e", 0, 0.1854, 0.25], ["Au", "8f", 0.1254, 0.3668, 0.9324], ["Au", "8f", 0.1935, 0.1747, 0.6684], ["Al", "4e", 0, 0.455, 0.25], ["Sn", "4a", 0, 0, 0]]}}, "notes_on_the_results": {"notes": ["No lower state came from starting with parallel spins."]}, "run_times": {"relaxation_and_ground_state": ["The learned potential PET-MAD, first guess at the structure, which DFT may not use (14 atoms): 14 s on 4 vCPUs (Intel Xeon).", "r²SCAN single point, 2 runs (14 atoms): 33 s (120 k-points, light settings) and 42 s (36 k-points, spin-polarised) on 4 vCPUs (Intel Xeon).", "r²SCAN single point, 3 runs (14 atoms): from 18 s (120 k-points, spin-polarised, light settings) to 28 s (320 k-points) on 16 vCPUs (Intel Xeon), summing to 66 s.", "r²SCAN relaxation, 2 runs (14 atoms): 38 s (144 k-points, 11 steps) and 42 s (320 k-points, 5 steps) on 16 vCPUs (Intel Xeon).", "r²SCAN single point with band energies (14 atoms, 192 k-points, bands at 222 k-points): 22 s on 16 vCPUs (AMD EPYC).", "r²SCAN single point with density of states (14 atoms, 80 k-points, 640-point k-mesh for the density of states): 25 s on 16 vCPUs (Intel Xeon).", "r²SCAN+SOC single point with density of states (14 atoms, 80 k-points, 640-point k-mesh for the density of states): 82 s on 16 vCPUs (Intel Xeon).", "Together these used 79 vCPU-minutes."]}}